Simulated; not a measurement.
{"formula": "SrMn4P2", "space_group": "Cmmm", "property": "Bader charges", "method": {"name": "r²SCAN, with Bader's analysis of the density", "program": "our DFT code", "known_error": "In our tests on over 100 crystals, our DFT code's and VASP's mean charges of an element differed by 0.01 e in the median, and by about 0.3 e at most, in perchlorates, where our DFT code's match a calculation with all the electrons."}, "notes": ["Sites are numbered by element in the order of the structure's list, and are given only where an element's atoms differ by 0.05 e or more.", "A Bader charge is not an oxidation state: in a salt it's usually smaller, and in an alloy it also counts how the atoms share the space.", "Our own script averages the atoms' charges, and gives any maximum of the density on a bond between two like atoms of a non-metal or metalloid to those atoms.", "Electrons between the atoms, as in an electride, count as an atom's unless the density has a maximum there.", "The remaining notes are on the crystal's structure and ground state.", "r²SCAN can give a metal moments that are too large, or that the real one lacks, and can choose the wrong order.", "r²SCAN's large moments on Mn made several metals' volumes over 5% too large in our tests."], "values": {"mean_charges_e": {"Sr": 1.46, "Mn": 0.34, "P": -1.4}, "charges_of_unlike_sites_e": {"Mn1": 0.39, "Mn2": 0.28}, "mean_basin_volumes_Å3": {"Sr": 18.7, "Mn": 13.1, "P": 24.9}}, "structure": {"cell": {"a": 3.774, "b": 16.41, "c": 3.907}, "sites": [["Sr", "2a", 0, 0, 0], ["Mn", "4i", 0, 0.308, 0], ["Mn", "4j", 0, 0.1954, 0.5], ["P", "4j", 0, 0.3933, 0.5]], "relaxed_in": "r²SCAN", "starting_structure": "a calculated one from the Alexandria database"}, "ground_state": {"method": "r²SCAN", "program": "our DFT code", "energy_above_hull_meV_per_atom": 95, "magnetic_order": "antiferromagnetic"}, "run_times": {"this_property": ["Our DFT code, r²SCAN single point with Bader charges (14 atoms, 400 k-points, spin-polarised): 26 s on 16 vCPUs (AMD EPYC)."]}}